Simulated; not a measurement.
{"formula": "Mn2Pt9Sn", "space_group": "P4/mmm", "property": "magnetic ground state among collinear orders", "method": {"name": "r²SCAN", "program": "dft", "known_error": "On metals of V to Ni other than oxides and halides in our tests, it told rightly whether a magnet has a net moment or is an antiferromagnet in 82 of 96, made strong magnets' net moments 14% too large on average, and gave moments to 13 of 22 that have no magnetic order. Its competing phases and elements may have used any of our builds. Put on one zero, their energies agreed within 0.13 meV per atom in nine of ten, but about one magnetic run in fifty ended in another state."}, "notes": ["The moments are spins alone, and a site's is that within a sphere whose radius is about 0.4 of its atom's shortest bond.", "A label such as Pt1 counts that element's sites, in the structure's order.", "The values with spin–orbit coupling rest on a further run, with no atom moved and the spins started along c. All the others leave it out.", "The polarisation is averaged over about 0.1 eV.", "Moments that are too large can reverse the polarisation's sign, as they do in iron.", "In our tests r²SCAN made most magnetic metals' net moments too large, a few by over half. A weak moment can be several times too large, and even a large one may not be real."], "caution": "Some of these results are doubtful; see the notes after them.", "structure": {"cell": {"a": 3.951, "c": 11.849}, "sites": [["Mn", "2g", 0, 0, 0.3376], ["Pt", "1c", 0.5, 0.5, 0], ["Pt", "2e", 0, 0.5, 0.5], ["Pt", "2h", 0.5, 0.5, 0.3363], ["Pt", "4i", 0, 0.5, 0.1739], ["Sn", "1a", 0, 0, 0]], "relaxed_in": "r²SCAN", "starting_structure": "a calculated one from the Alexandria database"}, "values": {"magnetic_order": "ferromagnetic", "kind_of_order_is_decided_in_this_method": true, "net_moment_μB_per_formula_unit": 9.49, "magnetisation_T": 0.6, "site_moments_μB": {"Mn": 4.1, "Pt1": 0.05, "Pt2": 0.24, "Pt3": 0.21, "Pt4": 0.12}, "spin_polarisation_at_fermi_level_percent": 18, "with_spin_orbit": {"sizes_of_spin_moments_μB": {"Mn": 4.08, "Pt": {"from": 0.06, "to": 0.21}}, "net_spin_moment_μB_per_formula_unit": 9.41}, "without_it_on_the_same_k_points": {"sizes_of_spin_moments_μB": {"Mn": 4.1, "Pt": {"from": 0.07, "to": 0.24}}, "net_spin_moment_μB_per_formula_unit": 9.69}, "list_of_orders": [{"order": "parallel spins", "energy_meV_per_magnetic_atom": 0}, {"order": "spins opposed in none of the Mn–Mn pairs at 3.85 Å, none at 3.95 Å and all at 8.00 Å", "energy_meV_per_magnetic_atom": 11.7}, {"order": "spins opposed in all of the Mn–Mn pairs at 3.85 Å, none at 3.95 Å and none at 8.00 Å", "energy_meV_per_magnetic_atom": 28}, {"order": "spins opposed in all of the Mn–Mn pairs at 3.85 Å, half at 3.95 Å and all at 8.00 Å", "energy_meV_per_magnetic_atom": 37}]}, "ground_state": {"method": "r²SCAN", "program": "dft", "energy_above_hull_meV_per_atom": 10}, "notes_on_the_results": {"notes": ["By their coarse meshes of k-points, the list's energies can be several meV off.", "This is the lowest state found from 13 collinear starts. The list's distances and energies, per Mn, are from rougher runs with fewer k-points, on the structure relaxed from parallel spins. With the full k-points, and relaxed only where that promised a gain, the best other state lies 8.5 meV per Mn higher. The list leaves out further states, from +39 up."]}}